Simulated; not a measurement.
{"material": "amorphous Al₇₄La₁₉Si₇ oxide", "family": "amorphous high-κ oxides", "design": {"base": "Al", "second": "La", "second_percent": 19, "third": "Si", "third_percent": 7, "fourth": null, "fourth_percent": 0, "nitrogen": 0}, "nominal_atomic_percent": {"Al": 29.19, "La": 7.5, "O": 60.55, "Si": 2.76}, "method": "One cell of this glass, which learned potentials quenched from the melt and DFT then relaxed. One cell's values scatter about the glass's. Springs kept the hot anions from pairing. So fast a quench leaves more disorder than a real glass has, and the composition may really crystallise or unmix. VASP then calculated the cells in r²SCAN+rVV10 at one k-point, without spin. A cell counts as relaxed if no force is over 0.15 eV/Å. A learned potential proposes how the ions follow a strain or a field, and directions in which it slides are pinned. That can leave one cell's modulus a fifth too high. The moduli are Voigt's averages, an upper bound. Neighbours are counted within 1.32 times the cation's usual distance to its three nearest anions, and their means are over the cations. The mean bond length averages each kind of bond's median. The formation energy is from the elements' crystals and molecules, whose runs had their own cutoff and k-meshes, with no correction. The electrons' responses are plain r²SCAN's. The spectrum is of independent electrons on a finer mesh, with the empty bands raised by HSE06's shift. Tauc's line is fitted where α is 30,000 to 200,000 per cm, and no gap is given where it ends well below the cells' lowest transitions. The index is at 633 nm, from ε∞ in a finite field, with that spectrum's dispersion.", "check_against_measurements": {"summary": "Against measurements on dense films and bulk glasses of oxides and oxynitrides, this method's mean error, and its root-mean-square error in a change, were: density 1% low and 5% (45 cases); Young's modulus 18% low and 21% (29 cases); index 1% high and 3% (34 cases); dielectric constant κ 3% low and 37% (76 cases); Tauc gap 13% low and 23% (31 cases, and 1 with no value). Over amorphous materials of all sorts, they were 1% high and 2% for 50 bond lengths, and 1% high and 13% for 53 coordination numbers. No formation energy or thermal conductivity was compared.", "properties": {"density": {"bar": "met", "least_change_taken_as_resolved": "12%"}, "Young's modulus": {"bar": "missed, with an error in a change of 21% (23% among films), against a bar of 11% and 64% for predicting no change", "least_change_taken_as_resolved": "26%"}, "refractive index": {"bar": "missed, with an error in a change of 4.1% among films, against a bar of 3.5% and 19% for predicting no change", "least_change_taken_as_resolved": "7%"}, "dielectric constant κ": {"bar": "missed, with an error in a change of 37% (45% among films), against a bar of 15% and 90% for predicting no change", "least_change_taken_as_resolved": "57%"}, "Tauc gap": {"bar": "missed, with an error in a change of 23%, against a bar of 9% and 39% for predicting no change", "least_change_taken_as_resolved": "26%"}, "mean bond length": {"bar": "missed, with an error in a change of 2.7% among films, against a bar of 2% and 22% for predicting no change", "least_change_taken_as_resolved": "4%"}, "mean coordination number": {"bar": "missed, with an error in a change of 13% (15% among films), against a bar of 10% and 69% for predicting no change", "least_change_taken_as_resolved": "17%"}}}, "atoms_in_the_cell": {"Al": 29, "La": 7, "O": 60, "Si": 3}, "density_g_per_cm3": 3.705, "youngs_modulus_gpa": 119.549, "mean_coordination": 4.692, "mean_bond_length_angstrom": 1.956, "formation_energy_ev_per_atom": -3.3, "bulk_modulus_gpa": 102.589, "shear_modulus_gpa": 45.777, "failures": [], "structure_from_the_learned_potential": {"cubic_cell_side_angstrom": 10.783, "positions_angstrom": {"Al": [[7.339, 5.797, 6.088], [2.507, 5.141, 4.232], [7.294, 9.19, 6.517], [0.064, 0.387, 8.684], [4.458, 9.885, 6.104], [3.295, 5.632, 1.359], [2.031, 0.094, 4.529], [5.738, 1.801, 7.689], [5.114, 3.034, 2.345], [8.693, 8.771, 9.21], [7.95, 5.886, 0.132], [7.361, 8.322, 1.404], [4.576, 4.228, 6.294], [2.079, 2.523, 2.44], [9.638, 5.774, 4.423], [3.89, 1.785, 4.973], [9.965, 9.858, 0.761], [10.287, 0.866, 2.877], [9.135, 0.965, 5.816], [10.236, 4.58, 2.075], [4.087, 7.156, 9.7], [0.865, 2.568, 5.136], [8.047, 2.899, 3.77], [5.638, 9.834, 8.877], [5.8, 4.612, 8.862], [9.03, 9.02, 4.112], [6.06, 5.47, 2.858], [0.022, 2.172, 0.165], [6.426, 7.718, 4.417]], "La": [[7.681, 1.273, 0.248], [4.117, 0.281, 0.78], [2.778, 3.504, 9.594], [9.039, 3.377, 7.973], [0.551, 7.988, 6.637], [1.109, 8.075, 2.918], [0.341, 6.685, 10.153]], "O": [[2.072, 5.233, 0.207], [8.986, 5.243, 6.031], [9.165, 4.26, 3.493], [8.69, 1.694, 2.665], [9.873, 7.803, 8.353], [0.271, 8.499, 0.805], [3.585, 10.299, 9.355], [4.125, 4.843, 4.768], [0.912, 5.427, 8.215], [5.839, 9.111, 5.41], [0.968, 1.704, 9.522], [9.712, 10.197, 9.72], [3.277, 9.14, 2.316], [1.181, 9.907, 8.168], [4.968, 3.018, 8.757], [5.327, 0.069, 7.342], [10.455, 1.363, 4.666], [6.806, 5.946, 4.41], [2.22, 1.57, 5.588], [4.398, 5.469, 9.44], [8.185, 7.636, 10.529], [8.239, 9.813, 1.025], [8.067, 2.29, 5.435], [5.705, 9.001, 1.346], [9.944, 1.08, 7.357], [5.724, 1.803, 1.346], [7.625, 8.399, 3.28], [3.848, 0.017, 4.754], [2.947, 2.409, 0.895], [5.254, 8.165, 9.014], [2.595, 6.166, 2.851], [0.473, 3.582, 6.478], [3.999, 7.157, 0.751], [4.985, 2.482, 6.136], [8.564, 10.044, 5.546], [1.493, 0.911, 3.016], [1.299, 9.386, 4.91], [6.53, 3.672, 3.196], [7.019, 6.344, 1.572], [5.111, 7.253, 3.216], [10.062, 9.87, 3.006], [7.351, 2.025, 8.224], [6.061, 4.948, 7.055], [0.479, 3.182, 1.582], [1.541, 5.853, 5.607], [10.526, 0.705, 1.073], [2.483, 7.834, 9.18], [9.546, 5.303, 0.619], [0.01, 5.951, 3.036], [3.82, 2.359, 3.332], [9.886, 7.586, 4.728], [7.4, 9.474, 8.225], [1.6, 3.618, 3.883], [4.703, 4.69, 1.834], [2.988, 4.225, 7.132], [3.238, 9.012, 6.977], [7.33, 4.92, 9.599], [7.438, 7.519, 6.135], [9.363, 2.717, 10.177], [5.93, 0.197, 10.106]], "Si": [[1.481, 4.793, 6.874], [4.5, 8.159, 1.994], [2.673, 9.328, 8.484]]}}, "structure_relaxed_by_dft": {"cubic_cell_side_angstrom": 10.785, "positions_angstrom": {"Al": [[7.337, 5.797, 6.09], [2.494, 5.146, 4.232], [7.302, 9.187, 6.52], [0.063, 0.39, 8.688], [4.459, 9.887, 6.099], [3.297, 5.632, 1.354], [2.043, 0.086, 4.517], [5.732, 1.803, 7.684], [5.115, 3.039, 2.346], [8.692, 8.786, 9.224], [7.954, 5.893, 0.135], [7.362, 8.319, 1.408], [4.565, 4.237, 6.305], [2.083, 2.527, 2.442], [9.655, 5.77, 4.429], [3.895, 1.786, 4.973], [9.978, 9.858, 0.783], [10.294, 0.867, 2.881], [9.13, 0.963, 5.816], [10.246, 4.585, 2.075], [4.086, 7.151, 9.706], [0.861, 2.554, 5.134], [8.05, 2.906, 3.763], [5.636, 9.839, 8.88], [5.806, 4.612, 8.868], [9.034, 9.02, 4.106], [6.064, 5.476, 2.858], [0.027, 2.177, 0.171], [6.423, 7.717, 4.42]], "La": [[7.698, 1.266, 0.264], [4.139, 0.276, 0.79], [2.781, 3.494, 9.594], [9.049, 3.377, 7.964], [0.549, 7.986, 6.633], [1.115, 8.072, 2.919], [0.345, 6.694, 10.149]], "O": [[2.073, 5.24, 0.198], [8.987, 5.24, 6.029], [9.17, 4.267, 3.49], [8.706, 1.703, 2.658], [9.872, 7.822, 8.353], [0.294, 8.506, 0.799], [3.574, 10.298, 9.373], [4.107, 4.848, 4.78], [0.865, 5.412, 8.217], [5.843, 9.108, 5.419], [0.966, 1.708, 9.524], [9.716, 10.207, 9.732], [3.275, 9.147, 2.317], [1.177, 9.907, 8.17], [4.964, 3.021, 8.754], [5.316, 0.072, 7.348], [10.455, 1.346, 4.667], [6.795, 5.946, 4.417], [2.222, 1.562, 5.581], [4.406, 5.465, 9.453], [8.189, 7.638, 10.53], [8.247, 9.805, 1.021], [8.067, 2.283, 5.42], [5.706, 9.0, 1.341], [9.942, 1.072, 7.357], [5.738, 1.798, 1.364], [7.624, 8.4, 3.28], [3.86, 0.019, 4.743], [2.953, 2.411, 0.898], [5.252, 8.173, 9.027], [2.604, 6.168, 2.848], [0.463, 3.562, 6.476], [3.993, 7.159, 0.749], [4.977, 2.49, 6.141], [8.57, 10.041, 5.544], [1.486, 0.919, 3.02], [1.302, 9.383, 4.906], [6.538, 3.681, 3.183], [7.023, 6.352, 1.574], [5.111, 7.253, 3.214], [10.063, 9.868, 2.987], [7.348, 2.044, 8.198], [6.054, 4.957, 7.062], [0.487, 3.187, 1.585], [1.517, 5.847, 5.612], [10.531, 0.709, 1.075], [2.482, 7.825, 9.173], [9.554, 5.317, 0.623], [0.027, 5.948, 3.042], [3.818, 2.365, 3.331], [9.895, 7.585, 4.716], [7.399, 9.478, 8.229], [1.597, 3.615, 3.89], [4.705, 4.695, 1.836], [2.974, 4.229, 7.145], [3.241, 9.019, 6.978], [7.339, 4.914, 9.607], [7.451, 7.52, 6.138], [9.37, 2.723, 10.184], [5.935, 0.207, 10.102]], "Si": [[1.461, 4.782, 6.88], [4.497, 8.158, 1.992], [2.671, 9.327, 8.487]]}}, "run_times": ["melt and quench on the learned potential PET-MAD-S 1.6 (with VASP's single points, to correct its pressure), 6 runs (99 to 104 atoms): 3,023 to 7,752 s each on 4 vCPUs (AMD EPYC).", "r²SCAN+rVV10 relaxation in VASP, 6 runs (99 to 104 atoms): 223 to 892 s each on 16 vCPUs (AMD EPYC).", "r²SCAN response to a field in VASP, 4 runs (99 to 104 atoms): 893 to 1,192 s each on 16 vCPUs (AMD EPYC, Intel Xeon).", "r²SCAN+rVV10 force constants in VASP, 4 runs (99 to 104 atoms): 502 to 995 s each on 16 vCPUs (AMD EPYC).", "r²SCAN+rVV10 elastic constants in VASP, 6 runs (99 to 104 atoms): 426 to 1,686 s each on 16 vCPUs (AMD EPYC, Intel Xeon).", "HSE06 levels in VASP, 4 runs (99 to 104 atoms): 95 to 282 s each on 16 vCPUs (AMD EPYC, Intel Xeon).", "r²SCAN optical spectrum in VASP, 4 runs (99 to 104 atoms): 353 to 1,542 s each on 16 vCPUs (AMD EPYC, Intel Xeon)."]}